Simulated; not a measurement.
{"series": "Films of Ta-terminated rock-salt TaN(111) between two crystals of Si-terminated CoSi2(111)", "what_changes": "the film's thickness", "about": "These values are gathered from the members' own records, and the series may have further members that aren't given here. A pair of members is compared in the methods that have both. The methods disagree on it if two put it in opposite orders, each by more than any stated margin, and it's otherwise too close to tell if one is within that margin. Signs are counted likewise. A percentage is null where the mean size is within the margin. Agreement between methods doesn't show that they're right.", "quantities": [{"quantity": "the specific resistance at 300 K, in fΩ m²", "methods_and_checks": ["Landauer transmission at zero bias between perfect leads, by plane-wave DFT, with every method on one structure. The value is 1/G − (1/G₁ + 1/G₂)/2, where G₁ and G₂ are the ballistic conductances of the two leads alone. This method missed its lab check. On sharp joins of 27 pairs of elemental metals, the main method differed from the resistances measured in cold, mostly sputtered multilayers by a factor of 1.8 on average, with 16 too high, and several off by over threefold. A magnet counted by a quarter of the sum of its two spins' resistances. Without the 4 pairs that mix most in those samples the mean factor was 1.6. Where two pairs' measurements differ by over 75%, it ordered them rightly 83% of the time. Through a layer of h-BN it was many orders of magnitude under the one measurement, whose transferred sheet may not have been in clean contact. We found no usable measurement for a conducting liner, a residue or a compound's join."], "members": [{"member": "3 atomic planes of Ta-terminated rock-salt TaN(111)", "note": "9:13:9 cells of CoSi2:TaN:CoSi2, with their closest rows of metal or Si atoms 14° apart and strains of up to 0.4%. Other forms, in r²SCAN: 2.75 (0.02 J/m² higher). These values are for the TaN's ideal Ta face. The lowest form that we found with N moved out from beneath such a face (1 N at the upper face, where each plane has 13 sites) is within 0.01 J/m² of the ideal one in r²SCAN. Single points by RPBE put it lower.", "r²SCAN": 2.77, "PBEsol": 2.55, "LAK": 3.01}, {"member": "7 atomic planes of Ta-terminated rock-salt TaN(111)", "note": "9:13:9 cells of CoSi2:TaN:CoSi2, with their closest rows of metal or Si atoms 14° apart and strains of up to 0.4%. These values are for the TaN's ideal Ta face. The lowest form that we found with N moved out from beneath such a face (3 N at the lower face and 3 N at the upper face, where each plane has 13 sites) is 0.27 J/m² lower in r²SCAN (3% of the two interfaces' summed works). Its resistance in fΩ m² is 4.69 in r²SCAN, 4.3 in PBEsol and 5 in LAK.", "r²SCAN": 6.05, "PBEsol": 5.43, "LAK": 6.42}], "agreement": {"margin": 0.02, "all methods": {"on_each_member's_sign": {"agree": 2, "disagree": 0}, "on_each_pair's_order": {"agree": 1, "disagree": 0}}, "PBEsol against r²SCAN": {"on_each_member's_sign": {"agree": 2, "disagree": 0}, "on_each_pair's_order": {"agree": 1, "disagree": 0}, "mean_difference": -0.42, "mean_absolute_difference_as_percent_of_the_mean_size": 9.5, "mean_absolute_difference_in_changes_between_members_as_percent_of_their_mean_size": 12.2}, "LAK against r²SCAN": {"on_each_member's_sign": {"agree": 2, "disagree": 0}, "on_each_pair's_order": {"agree": 1, "disagree": 0}, "mean_difference": 0.305, "mean_absolute_difference_as_percent_of_the_mean_size": 6.9, "mean_absolute_difference_in_changes_between_members_as_percent_of_their_mean_size": 4.0}}}, {"quantity": "the work of adhesion (the least, where several interfaces were parted), in J/m²", "methods_and_checks": ["Plane-wave DFT, at 0 K, with the other methods as single points. Works of adhesion missed our lab check, on 12 similar pairs, nearly all with Cu. Clean cells at 0 K differed from the measurements, most of which were made hot, by 99% of their size on average (10 too high)."], "members": [{"member": "3 atomic planes of Ta-terminated rock-salt TaN(111)", "note": "9:13:9 cells of CoSi2:TaN:CoSi2, with their closest rows of metal or Si atoms 14° apart and strains of up to 0.4%. These values are for the TaN's ideal Ta face. The lowest form that we found with N moved out from beneath such a face (1 N at the upper face, where each plane has 13 sites) is within 0.01 J/m² of the ideal one in r²SCAN. Single points by RPBE put it lower.", "r²SCAN": 3.98, "PBEsol": 4.1, "RPBE": 3.35}, {"member": "7 atomic planes of Ta-terminated rock-salt TaN(111)", "note": "9:13:9 cells of CoSi2:TaN:CoSi2, with their closest rows of metal or Si atoms 14° apart and strains of up to 0.4%. These values are for the TaN's ideal Ta face. The lowest form that we found with N moved out from beneath such a face (3 N at the lower face and 3 N at the upper face, where each plane has 13 sites) is 0.27 J/m² lower in r²SCAN (3% of the two interfaces' summed works). Parting that form where it has such N takes 2.98 and 2.99 J/m² in r²SCAN, counted to bare TaN that keeps the moved N, and not to the ideal bare face, which mostly lies higher.", "r²SCAN": 4.13, "PBEsol": 4.12, "RPBE": 3.5}], "agreement": {"margin": 0.05, "all methods": {"on_each_member's_sign": {"agree": 2, "disagree": 0}, "on_each_pair's_order": {"agree": 0, "disagree": 0, "too_close_to_tell": 1}}, "PBEsol against r²SCAN": {"on_each_member's_sign": {"agree": 2, "disagree": 0}, "on_each_pair's_order": {"agree": 0, "disagree": 0, "too_close_to_tell": 1}, "mean_difference": 0.055, "mean_absolute_difference_as_percent_of_the_mean_size": 1.6, "mean_absolute_difference_in_changes_between_members_as_percent_of_their_mean_size": 86.7}, "RPBE against r²SCAN": {"on_each_member's_sign": {"agree": 2, "disagree": 0}, "on_each_pair's_order": {"agree": 1, "disagree": 0}, "mean_difference": -0.63, "mean_absolute_difference_as_percent_of_the_mean_size": 15.5, "mean_absolute_difference_in_changes_between_members_as_percent_of_their_mean_size": 0.0}}}]}